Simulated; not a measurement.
{"formula": "Sr2CoIrO6", "space_group": "P-1", "property": "band gap", "method": {"name": "HSE06, without phonons or spin–orbit coupling", "program": "dft", "known_error": "In our tests on 44 magnetic insulators of 3d metals, HSE06 missed the measured gap, mostly an edge of absorption, by 0.7 eV on average, and was usually too wide."}, "notes": ["Whether the gap is direct is judged in the zone of the magnetic cell, which is twice as large as the crystal's primitive cell and folds its bands.", "Spin–orbit coupling, which is left out, may change this gap.", "An atomic sphere holds only a third to three quarters of a 4d or 5d ion's spin.", "The remaining notes are on the crystal's structure and ground state.", "The magnetic orders were compared without spin–orbit coupling, which is strong on Ir, and can change which is lowest.", "r²SCAN+U can choose the wrong magnetic order, or give one to a crystal that really has none."], "caution": "Some of these results are doubtful; see the notes after them.", "structure": {"cell": {"a": 5.558, "b": 5.578, "c": 5.565, "alpha": 59.8, "beta": 61.1, "gamma": 60.28}, "sites": [["Sr", "2i", 0.253, 0.2493, 0.2485], ["Co", "1a", 0, 0, 0], ["Ir", "1h", 0.5, 0.5, 0.5], ["O", "2i", 0.1966, 0.7323, 0.3171], ["O", "2i", 0.285, 0.7167, 0.7659], ["O", "2i", 0.2963, 0.2211, 0.7736]], "relaxed_in": "r²SCAN+U (U = 2.3 eV on Co)", "starting_structure": "a calculated one, made by putting other elements into a structure from the Materials Project or the Crystallography Open Database and relaxing it with the learned potential PET-OMat"}, "values": {"band_gap_eV": 1.29, "gap_type": "indirect", "least_direct_gap_eV": 1.43, "band_gap_with_spin_orbit_eV": null, "sizes_of_the_largest_moments_within_atomic_spheres_μB": {"Co": 2.64, "Ir": 1.23, "O": 0.21}}, "ground_state": {"method": "r²SCAN+U", "program": "dft", "energy_above_hull_meV_per_atom": 0, "band_gap_eV": 0.65, "band_gap_with_spin_orbit_eV": 0.5, "magnetic_order": "antiferromagnetic"}, "notes_on_the_results": {"notes": ["HSE06 can hold up moments and open a false gap in a compound of a 4d or 5d metal that is really a metal, as many ruthenates and molybdates are.", "HSE06 with spin–orbit coupling isn't set up here for magnets. The change that the coupling makes in r²SCAN+U would leave a gap of 1.14 eV, but what it does to this partly filled shell there needn't hold in HSE06."]}, "run_times": {"this_property": ["HSE06 single point with band energies (20 atoms, 36 k-points, bands at 10 k-points, spin-polarised): 64 s on 16 vCPUs (AMD EPYC)."]}}